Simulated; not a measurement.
{"series": "Exchange of hydroxide, oxide or water for C₂H₂O₄, to give Mo(VI) with n × oxalate, at a net charge of −2", "what_changes": "the number of ligands, n", "about": "These values are gathered from the members' own records, and the series may have further members that aren't given here. A pair of members is compared in the methods that have both. The methods disagree on it if two put it in opposite orders, each by more than any stated margin, and it's otherwise too close to tell if one is within that margin. Signs are counted likewise. A percentage is null where the mean size is within the margin. Agreement between methods doesn't show that they're right.", "quantities": [{"quantity": "log₁₀ K of exchange, with 12 outer waters", "methods_and_checks": ["Single points in def2-TZVPD and SMD water, with any CCSD(T) in a local approximation (DLPNO) and near its basis limit, on B3LYP-D4's structures and vibrations of the lowest forms that a learned potential proposed, at 25 °C. Any CCSD(T) has ωB97M-V's outer waters. All methods share their arrangements, which scatter by about 6 kJ/mol a solute, so small differences between members may be chance. We found too few measured constants of this sort to check it. As a rough guide, this is the check of our binding constants. Against 553 binding constants that were measured, or follow from measured constants, ωB97M-V's values with 12 outer waters were 2.5 powers of ten off on average (50% of their mean size), with a mean error of +1.8."], "members": [{"member": "n = 1", "note": "[MoO₄]²⁻ + C₂H₂O₄ ⇌ [MoO₃(C₂O₄)(H₂O)]²⁻.", "ωB97M-V": 9.1, "PBE0-D3(BJ)": 5.6, "r²SCAN-D4": 7.2}, {"member": "n = 2", "note": "[MoO₃(C₂O₄)(H₂O)]²⁻ + C₂H₂O₄ ⇌ [MoO₂(C₂O₄)₂]²⁻ + 2 H₂O.", "ωB97M-V": 3.7, "PBE0-D3(BJ)": 2.7, "r²SCAN-D4": 0.6}, {"member": "n = 3", "note": "[MoO₂(C₂O₄)₂]²⁻ + C₂H₂O₄ ⇌ [MoO₂(C₂HO₄)₂(C₂O₄)]²⁻.", "ωB97M-V": -5.6, "PBE0-D3(BJ)": -5.1, "r²SCAN-D4": -6.0}], "agreement": {"margin": 0.5, "all methods": {"on_each_member's_sign": {"agree": 3, "disagree": 0}, "on_each_pair's_order": {"agree": 3, "disagree": 0}}, "PBE0-D3(BJ) against ωB97M-V": {"on_each_member's_sign": {"agree": 3, "disagree": 0}, "on_each_pair's_order": {"agree": 3, "disagree": 0}, "mean_difference": -1.33, "mean_absolute_difference_as_percent_of_the_mean_size": 27.2, "mean_absolute_difference_in_changes_between_members_as_percent_of_their_mean_size": 27.2}, "r²SCAN-D4 against ωB97M-V": {"on_each_member's_sign": {"agree": 3, "disagree": 0}, "on_each_pair's_order": {"agree": 3, "disagree": 0}, "mean_difference": -1.8, "mean_absolute_difference_as_percent_of_the_mean_size": 29.3, "mean_absolute_difference_in_changes_between_members_as_percent_of_their_mean_size": 18.4}}}, {"quantity": "log₁₀ K of exchange, with no outer waters", "methods_and_checks": ["Single points in def2-TZVPD and SMD water, with any CCSD(T) in a local approximation (DLPNO) and near its basis limit, on B3LYP-D4's structures and vibrations of the lowest forms that a learned potential proposed, at 25 °C. Each species' form was chosen by ωB97M-V, allowing for outer waters, and so needn't be its lowest without them, or in another method. We found too few measured constants of this sort to check it. As a rough guide, this is the check of our binding constants. Against 553 binding constants that were measured, or follow from measured constants, ωB97M-V's values with no outer waters were 9.3 powers of ten off on average (185% of their mean size), with a mean error of +9.3.", {"for": ["n = 1", "n = 2"], "about": "The local approximation can err more for a metal's oxo ions than for other species. On seven such reactions it was within 0.04 eV of canonical CCSD(T) for four, and off by 1.0, 2.2 and 2.3 powers of ten for the rest, the last being for HMnO₄'s pKa with no outer waters, which it puts at −2.0 against the canonical −4.3 (about 50% off)."}], "members": [{"member": "n = 1", "note": "[MoO₄]²⁻ + C₂H₂O₄ ⇌ [MoO₃(C₂O₄)]²⁻ + H₂O.", "ωB97M-V": 13.4, "PBE0-D3(BJ)": 13.0, "r²SCAN-D4": 13.4, "LC-ωPBE-D3(BJ)": 13.8}, {"member": "n = 2", "note": "[MoO₃(C₂O₄)]²⁻ + C₂H₂O₄ ⇌ [MoO₂(C₂O₄)₂]²⁻ + H₂O.", "ωB97M-V": 9.6, "PBE0-D3(BJ)": 8.5, "r²SCAN-D4": 9.3, "LC-ωPBE-D3(BJ)": 9.9, "CCSD(T)": 9.7}, {"member": "n = 3", "note": "[MoO₂(C₂O₄)₂]²⁻ + C₂H₂O₄ ⇌ [MoO₂(C₂HO₄)₂(C₂O₄)]²⁻.", "ωB97M-V": -4.3, "PBE0-D3(BJ)": -4.6, "r²SCAN-D4": -4.3, "LC-ωPBE-D3(BJ)": -4.7}]}, {"quantity": "the product's shortest bond from the centre to that ligand, in Å", "methods_and_checks": ["B3LYP-D4 in C-PCM water, with no outer waters. Each species' form was chosen by ωB97M-V, allowing for outer waters, and so needn't be its lowest without them, or in another method."], "members": [{"member": "n = 1", "note": "In [MoO₃(C₂O₄)]²⁻.", "B3LYP-D4": 2.102}, {"member": "n = 2", "note": "In [MoO₂(C₂O₄)₂]²⁻.", "B3LYP-D4": 2.024}, {"member": "n = 3", "note": "In [MoO₂(C₂HO₄)₂(C₂O₄)]²⁻.", "B3LYP-D4": 1.997}]}]}